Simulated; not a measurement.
{"formula": "TlFeF6", "space_group": "P-31c", "property": "Bader charges", "method": {"name": "r²SCAN+U (U = 2.5 eV on Fe), with Bader's analysis of the density", "program": "our DFT code", "known_error": "In our tests on over 100 crystals, our DFT code's and VASP's mean charges of an element differed by 0.01 e in the median, and by about 0.3 e at most, in perchlorates, where our DFT code's match a calculation with all the electrons."}, "notes": ["A Bader charge is not an oxidation state: in a salt it's usually smaller, and in an alloy it also counts how the atoms share the space.", "Our own script averages the atoms' charges, and gives any maximum of the density on a bond between two like atoms of a non-metal or metalloid to those atoms.", "The values leave out spin–orbit coupling.", "The remaining notes are on the crystal's structure and ground state.", "In our tests on five chlorides and bromides, the gap in r²SCAN with a U was up to 1.5 eV too narrow. We have tested no fluoride, whose gap may be several eV too narrow.", "r²SCAN+U can choose the wrong magnetic order, or give one to a crystal that really has none."], "structure": {"cell": {"a": 5.115, "c": 9.698}, "sites": [["Tl", "2b", 0, 0, 0], ["Fe", "2c", "1/3", "2/3", 0.25], ["F", "12i", 0.0304, 0.3564, 0.1326]], "relaxed_in": "r²SCAN+U (U = 2.5 eV on Fe)", "starting_structure": "a calculated one from the Alexandria database"}, "values": {"mean_charges_e": {"Tl": 2.01, "Fe": 2.17, "F": -0.7}, "mean_basin_volumes_Å3": {"Tl": 14.8, "Fe": 7.2, "F": 14.6}}, "ground_state": {"method": "r²SCAN+U", "program": "our DFT code", "energy_above_hull_meV_per_atom": 29, "magnetic_order": "antiferromagnetic"}, "run_times": {"this_property": ["Our DFT code, r²SCAN+U single point with Bader charges (32 atoms, 128 k-points, spin-polarised): 78 s on 16 vCPUs (Intel Xeon)."]}}